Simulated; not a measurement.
{"formula": "SrZnAl", "space_group": "P-6m2", "property": "orbital make-up of the electronic states", "method": {"name": "r²SCAN, with Löwdin's projections of the states", "program": "our DFT code", "known_error": "In our tests on 61 crystals, our DFT code and VASP agreed within 0.05 eV on a centre and 1 point on a share nine times in ten, but another choice of orbitals often changes a share by 10 to 60% of itself, and typically moves a centre by 0.1 eV, or by 0.3 for an early metal's d and 0.7 for a metal's p."}, "notes": ["Our DFT code projects the states on free atoms' orbitals, made orthogonal by Löwdin's method, and our own script averages over energy, so counts and shares are approximate.", "A shell's centre is the mean energy of the middle 80% of its filled states, over all its element's atoms, and its marks are the means around their 10% and 90% points. Its count includes its share of the bonds, so a formally empty shell has one too.", "In our tests against measurement (in arXiv:1505.05245 and arXiv:2007.11150), r²SCAN put the d states of Zn and Cd 1.6 to 3.2 eV too high.", "Energies are from the Fermi level, and states are counted down to −17 eV. A shell may have gaps between its marks, so its centre is a mean and needn't be a level. Weight in a distant band can pull a mark far out, and the centre too.", "Densities of states are of both spins, and are converged to about 5%, except beside narrow peaks and in dips. Those at the Fermi level are averaged over about 0.1 eV, so beside a steep edge they take in its tail.", "The rest of the states lies in shells that aren't named, such as most elements' outer s, or in no orbital, as between the atoms. Most metals' empty p shells aren't projected on, so their neighbours' counts and shares take in part of that weight.", "The empty d shell of Sr is projected on for the shares, and not for the counts.", "The d shell of Sr is wide enough to take in part of the neighbours' states, so its weight at the Fermi level can be too high."], "structure": {"cell": {"a": 4.623, "c": 4.167}, "sites": [["Sr", "1a", 0, 0, 0], ["Zn", "1d", "1/3", "2/3", 0.5], ["Al", "1f", "2/3", "1/3", 0.5]], "relaxed_in": "r²SCAN", "starting_structure": "a calculated one from the Alexandria database"}, "values": {"filled_shells": {"Zn 3d": {"electrons_per_atom": 10.0, "centre_eV": -7.25, "lower_mark_eV": -7.4, "upper_mark_eV": -7.2}, "Al 3p": {"electrons_per_atom": 3.2, "centre_eV": -1.53, "lower_mark_eV": -4.5, "upper_mark_eV": -0.3}}, "states_at_the_fermi_level_per_eV_per_atom": 0.59, "mean_states_per_eV_per_atom_in_ranges_from_the_fermi_level": {"−1.5 to 0 eV": 0.6, "−0.3 to 0 eV": 0.57, "0 to 0.3 eV": 0.52, "0 to 1.5 eV": 0.5}, "shares_at_the_fermi_level_percent": {"Al 3p": 41, "Sr 4d": 40, "Zn 3d": 1, "the rest": 18}, "states_at_the_fermi_level_per_eV_per_atom_of_its_element": {"Sr 4d": 0.72, "Zn 3d": 0.011, "Al 3p": 0.73}}, "ground_state": {"method": "r²SCAN", "program": "our DFT code", "energy_above_hull_meV_per_atom": 42, "magnetic_order": "none"}, "notes_on_the_results": {"notes": ["Within 1.5 eV of the Fermi level the density of states, per eV and atom and averaged over about 0.1 eV, is highest (0.74) at −0.80 eV. Within 1.5 eV of the Fermi level it is lowest (0.42) at the lower end of that range.", "The remaining notes are on the crystal's structure and ground state.", "Another structure of this formula, one from Alexandria in space group C2/m, lies 26 meV per atom below the crystal."]}, "run_times": {"this_property": ["Our DFT code, r²SCAN single point with density of states, 2 runs (3 atoms, 9×9×9 k-mesh, 16×16×16 k-mesh for the density of states): 28 s each on 4 vCPUs (Intel Xeon).", "Of these, the runs added for the analysis of the shells (methods run: r²SCAN) used 1.9 vCPU-minutes.", "Of these, the runs added for the analysis of the Fermi level (methods run: r²SCAN) used 1.9 vCPU-minutes.", "A calculation may also rest on runs that weren't added for it."]}}